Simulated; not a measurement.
{"formula": "Mn4ZnInN2", "space_group": "P-6m2", "property": "relaxed structure and formation energy", "method": {"name": "r²SCAN", "program": "dft", "known_error": "On magnetic metals in our tests, it missed measured formation enthalpies by 0.08 eV per atom and volumes by 2% on average. Its competing phases and elements may have used any of our builds. Put on one zero, their energies agreed within 0.13 meV per atom in nine of ten, but about one magnetic run in fifty ended in another state."}, "notes": ["A learned potential took the relaxation's first steps, and DFT finished it. No distortion of lower symmetry was looked for, except any that an order of spins or orbitals brings, so the crystal may be unstable against one.", "The hull is built from a list of measured and predicted phases of these elements, in the same method. Most of those were relaxed by a learned potential and then loosely by DFT, which in a few left the potential's cell as it was.", "In our tests the cohesive energies of 22 transition metals missed by 0.4 eV per atom on average, and a compound carries its elements' errors in proportion.", "The states at the Fermi level are averaged over about 0.1 eV.", "A label such as Mn1 counts that element's sites, in the structure's order.", "Our list of phases has no other structure of this formula, so none was compared.", "A non-collinear magnetic order, of which none was calculated, may be lower.", "r²SCAN can give a metal moments that are too large, or that the real one lacks, and can choose the wrong order.", "r²SCAN's large moments on Mn made several metals' volumes over 5% too large in our tests."], "values": {"formation_energy_eV_per_atom": -0.348, "energy_above_hull_meV_per_atom": 50, "cohesive_energy_eV_per_atom": 3.64, "band_gap_eV": 0.0, "states_at_fermi_level_per_eV_per_atom": 0.32, "unenhanced_sommerfeld_coefficient_mJ_per_K2_per_mol_of_atoms": 0.75, "density_g_per_cm3": 6.68, "volume_Å3_per_atom": 13.29, "magnetic_order": "antiferromagnetic", "kind_of_order_is_decided_in_this_method": true, "net_moment_μB_per_formula_unit": 0.0, "dimensions_of_bonding": 3, "is_polar": false, "nearest_neighbours_Å": {"Mn–N": 2.06, "Mn–Zn": 2.74, "Mn–In": 2.96}, "neighbours": {"Mn1": "3 N at 2.06 Å, 9 Mn (3 at 2.86 and 6 at 3.01 Å) and 3 In at 2.96 Å", "Mn2": "3 N at 2.08 Å, 3 Zn at 2.74 Å and 9 Mn (3 at 2.86 and 6 at 3.01 Å)", "Zn": "6 Mn at 2.74 Å and 6 Zn at 3.01 Å [anticuboctahedron]", "In": "6 Mn at 2.96 Å and 6 In at 3.01 Å [anticuboctahedron]", "N": "6 Mn (3 at 2.06 and 3 at 2.08 Å) [NMn₆ octahedron, angles 87 to 93°]"}, "lowest_mixture_of_other_formulas": [{"formula": "Mn3N2", "space_group": "I4/mmm", "share_of_atoms": 0.513, "formation_energy_eV_per_atom": -0.585, "structure_is_from": "the Materials Project"}, {"formula": "Mn3ZnN", "space_group": "Pm-3m", "share_of_atoms": 0.223, "formation_energy_eV_per_atom": -0.362, "structure_is_from": "the Materials Project"}, {"formula": "MnIn4", "space_group": "Im-3m", "share_of_atoms": 0.156, "formation_energy_eV_per_atom": -0.039, "structure_is_by_analogy": true}, {"formula": "MnZn3", "space_group": "Pm-3m", "share_of_atoms": 0.107, "formation_energy_eV_per_atom": -0.101, "structure_is_from": "the Materials Project"}], "energy_above_that_mixture_meV_per_atom": 50}, "structure": {"cell": {"a": 3.008, "c": 13.571}, "sites": [["Mn", "2g", 0, 0, 0.3229], ["Mn", "2h", "1/3", "2/3", 0.1557], ["Zn", "1a", 0, 0, 0], ["In", "1d", "1/3", "2/3", 0.5], ["N", "2i", "2/3", "1/3", 0.2406]], "relaxed_in": "r²SCAN", "before_relaxation": {"source": "a calculated one from the Open Quantum Materials Database", "space_group": "P-6m2", "cell": {"a": 2.887, "c": 12.895}, "sites": [["Mn", "2g", 0, 0, 0.3222], ["Mn", "2h", "1/3", "2/3", 0.1607], ["Zn", "1a", 0, 0, 0], ["In", "1d", "1/3", "2/3", 0.5], ["N", "2i", "2/3", "1/3", 0.2409]]}}, "notes_on_the_results": {"notes": ["Through its 3 N, each Mn shares edges with 3 Mn, and corners with 9 Mn (Mn–N–Mn 92 to 179°). That count leaves out Zn and In.", "The formation energy is relative to antiferromagnetic δ-Mn (lower in r²SCAN than its usual form), hcp Zn, tetragonal In and N₂ molecules.", "In its magnetic order, a distortion strains the crystal by up to 2.0% and shifts atoms by up to 0.09 Å, which is averaged out in the structure that is given. Before that averaging, Mn2 has 3 N (1 at 1.98 and 2 at 2.14 Å); Mn1 has 3 N (1 at 1.97 and 2 at 2.11 Å)."]}, "run_times": {"relaxation_and_ground_state": ["The learned potential PET-OMat, first guess at the structure, which DFT may not use (8 atoms): 8 s on 4 vCPUs (AMD EPYC).", "r²SCAN single point, 11 runs (8 atoms, spin-polarised): from 25 s (128 k-points) to 1.9 min (1,156 k-points) on 4 vCPUs (Intel Xeon), summing to 8.8 min.", "r²SCAN single point, 17 runs (16 atoms, spin-polarised): from 7 s (338 k-points, light settings) to 60 s (648 k-points) on 16 vCPUs, summing to 7.8 min.", "r²SCAN relaxation, 10 runs (spin-polarised): from 25 s (8 atoms, 507 k-points, 11 steps) to 3.2 min (16 atoms, 648 k-points, 5 steps) on 16 vCPUs (Intel Xeon), summing to 13 min.", "r²SCAN single point with band energies (16 atoms, 648 k-points, bands at 208 k-points, spin-polarised): 1.8 min on 16 vCPUs (Intel Xeon).", "Together these used 6.6 vCPU-hours."]}}